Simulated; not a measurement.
{"formula": "FeNi14Sb", "space_group": "P4/mmm", "property": "magnetic ground state among collinear orders", "method": {"name": "r²SCAN", "program": "dft", "known_error": "On metals of V to Ni other than oxides and halides in our tests, it told rightly whether a magnet has a net moment or is an antiferromagnet in 82 of 96, made strong magnets' net moments 14% too large on average, and gave moments to 13 of 22 that have no magnetic order. Its competing phases and elements may have used any of our builds. Put on one zero, their energies agreed within 0.13 meV per atom in nine of ten, but about one magnetic run in fifty ended in another state."}, "notes": ["The moments are spins alone, and a site's is that within a sphere whose radius is about 0.4 of its atom's shortest bond.", "A label such as Ni1 counts that element's sites, in the structure's order.", "The values with spin–orbit coupling rest on a further run, with no atom moved and the spins started along c. All the others leave it out.", "Moments that are too large can reverse the polarisation's sign, as they do in iron.", "r²SCAN puts the magnetic metals Cr, Fe and Co too low in energy beside many of their compounds, so one that has been made can seem unstable, most of all where that element is among its competing phases.", "In our tests r²SCAN made most magnetic metals' net moments too large, a few by over half. A weak moment can be several times too large, and even a large one may not be real."], "caution": "Some of these results are doubtful; see the notes after them.", "structure": {"cell": {"a": 5.032, "c": 7.039}, "sites": [["Fe", "1a", 0, 0, 0], ["Ni", "1b", 0, 0, 0.5], ["Ni", "1d", 0.5, 0.5, 0.5], ["Ni", "2e", 0, 0.5, 0.5], ["Ni", "2f", 0, 0.5, 0], ["Ni", "8r", 0.2447, 0.2447, 0.2589], ["Sb", "1c", 0.5, 0.5, 0]], "relaxed_in": "r²SCAN", "starting_structure": "a calculated one from the Alexandria database"}, "values": {"magnetic_order": "ferromagnetic", "kind_of_order_is_decided_in_this_method": true, "net_moment_μB_per_formula_unit": 11.83, "magnetisation_T": 0.77, "site_moments_μB": {"Fe": 3.22, "Ni1": 0.76, "Ni2": 0.79, "Ni3": 0.82, "Ni4": 0.49, "Ni5": 0.68}, "spin_polarisation_at_fermi_level_percent": -73, "with_spin_orbit": {"sizes_of_spin_moments_μB": {"Fe": 3.2, "Ni": {"from": 0.43, "to": 0.76}}, "net_spin_moment_μB_per_formula_unit": 10.92}, "without_it_on_the_same_k_points": {"sizes_of_spin_moments_μB": {"Fe": 3.2, "Ni": {"from": 0.43, "to": 0.77}}, "net_spin_moment_μB_per_formula_unit": 10.95}, "list_of_orders": [{"order": "parallel spins", "energy_meV_per_magnetic_atom": 0}, {"order": "spins opposed in none of the Fe–Fe pairs at 5.03 Å and half at 7.04 Å", "energy_meV_per_magnetic_atom": 20}, {"order": "spins opposed in half of the Fe–Fe pairs at 5.03 Å and none at 7.04 Å", "energy_meV_per_magnetic_atom": 38}, {"order": "spins opposed in none of the Fe–Fe pairs at 5.03 Å and all at 7.04 Å", "energy_meV_per_magnetic_atom": 38}, {"order": "spins opposed in all of the Fe–Fe pairs at 5.03 Å and none at 7.04 Å", "energy_meV_per_magnetic_atom": 63}]}, "ground_state": {"method": "r²SCAN", "program": "dft", "energy_above_hull_meV_per_atom": 51}, "notes_on_the_results": {"notes": ["By their coarse meshes of k-points, the list's energies can be several meV off.", "The polarisation is averaged over about 0.1 eV, and is negative since it favours the minority spin.", "This is the lowest state found from nine collinear starts. The list's distances and energies, per magnetic atom, are from rougher runs with fewer k-points, on the structure relaxed from parallel spins. With the two compared states relaxed and with the full k-points, the best other state of short period (spins opposed in half of the pairs at 5.03 Å and none at 7.04 Å) lies 37 meV per magnetic atom higher. An order that turns over less often, as with two layers up and two down, or unevenly, as with one spin in four, lies closer to parallel spins, at +20 meV per magnetic atom in the rougher runs, but isn't counted as the best other state. The list leaves out further states, from +47 up. The atoms that count as magnetic here are all of the Fe and 6/7 of the Ni."]}}